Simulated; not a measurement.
{"formula": "MnSn2", "space_group": "Fddd", "property": "Mössbauer parameters", "of": {"nucleus": "119Sn"}, "method": {"name": "r²SCAN", "program": "dft", "known_error": "In our tests its isomer shifts missed 27 measured ones by 0.12 mm/s on average, and its splittings were typically a quarter off, and too large for tin(II)."}, "notes": ["The parameters are for atoms at rest. Velocities are for the γ ray of 23.87 keV. The splitting has the sign of eQVzz, for the excited level's tabulated quadrupole moment Q of −132 mb (Stone, IAEA, INDC(NDS)-0833, 2021). A site's number counts its element's sites in the structure's order.", "The hyperfine field rests on the calculated magnetic order, leaves out its orbital and dipolar parts, and isn't given as a value. At Sb in Pd₂MnSb it was 15% too large (Phys. Rev. C 13, OSTI 7362589).", "The isomer shift is against CaSnO₃ or SnO₂, from the density at the nucleus by a straight line that is fitted to the measured shifts of 27 sites. How well it ranks similar crystals hasn't been tested.", "Spin–orbit coupling is left out, which can move the gradients at and beside Sn. In our tests it moved some heavy elements' by next to nothing, and Bi's in Bi₂Se₃ by over half.", "The gradients are those of the magnetic state, whose order, uneven filling of the orbitals or slight distortion can give a site a gradient or an asymmetry that the structure's symmetry forbids.", "The remaining notes are on the crystal's structure and ground state.", "r²SCAN puts grey tin, the reference for Sn, about 0.1 eV per atom too far below white tin, the metal (against the real difference in Mehl et al., arXiv:2010.07168). So a metal's formation energy can be about 0.1 eV too high for each Sn atom, as our fit to measured intermetallics also finds, with a wide scatter. That changes its energy above the hull only where elemental Sn is a competing phase.", "r²SCAN can give a metal moments that are too large, or that the real one lacks, and can choose the wrong order.", "r²SCAN's large moments on Mn made several metals' volumes over 5% too large in our tests."], "caution": "The crystal's structure or ground state is in some doubt; see the notes after the results.", "structure": {"origin_choice": 2, "cell": {"a": 5.565, "b": 9.705, "c": 18.567}, "sites": [["Mn", "16g", 0.125, 0.125, 0.2524], ["Sn", "16f", 0.125, 0.2903, 0.125], ["Sn", "16g", 0.125, 0.125, 0.5419]], "relaxed_in": "r²SCAN", "starting_structure": "a calculated one from the Alexandria database"}, "values": {"sites": {"Sn1": {"isomer_shift_mm_per_s": 2.28, "quadrupole_splitting_mm_per_s": 1.5, "Vzz_1e21_V_per_m2": -17.5, "asymmetry": 0.46, "Vzz_axis": "at 21° to its shortest bond (to Mn)", "contact_hyperfine_field_T": null}, "Sn2": {"isomer_shift_mm_per_s": 2.38, "quadrupole_splitting_mm_per_s": 1.17, "Vzz_1e21_V_per_m2": -13.5, "asymmetry": 0.49, "Vzz_axis": "at 34° to its shortest bond (to Mn)", "contact_hyperfine_field_T": null}}, "mean_isomer_shift_mm_per_s": 2.33}, "ground_state": {"method": "r²SCAN", "program": "dft", "energy_above_hull_meV_per_atom": 56, "magnetic_order": "antiferromagnetic"}, "notes_on_the_results": {"notes": ["At Sn1 the calculation gives a contact hyperfine field of zero.", "At Sn2 the calculation gives a contact hyperfine field of size 30.0 T.", "By Löwdin's projections, Sn1's valence shell holds 1.58 s and 2.68 p electrons, of which the p orbital along the axis of Vzz holds 1.06 electrons, and the two across it 0.81 each on average; Sn2's valence shell holds 1.60 s and 2.66 p electrons, of which the p orbital along the axis of Vzz holds 1.02 electrons, and the two across it 0.82 each on average. These counts move charge from anions to cations, so they compare only between sites with like neighbours, and to about 0.03 electron. In our tests such counts followed large changes of a gradient, but not always those of about 10%. In a few test crystals an s electron was worth about +3.6 mm/s of shift, and a p electron −0.4.", "The remaining notes are on the crystal's structure and ground state.", "Another structure of this formula, a measured one (COD 2207460) in space group I4/mcm, lies 6 meV per atom below the crystal."]}, "run_times": {"this_property": ["r²SCAN single point with electric field gradients, 2 runs (12 atoms, spin-polarised): 52 s (375 k-points) and 1.9 min (768 k-points) on 16 vCPUs (AMD EPYC).", "r²SCAN single point (12 atoms, 375 k-points, spin-polarised): 54 s on 16 vCPUs (AMD EPYC).", "Together these used 58 vCPU-minutes."]}}